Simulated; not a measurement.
{"formula": "TlOsTaO6", "space_group": "Cm", "property": "magnetic ordering temperature, exchange couplings and magnons", "method": {"name": "r²SCAN linear response, with a classical Monte Carlo", "program": "The DFT code and UppASD 6.0.2"}, "notes": ["These values belong to the calculated collinear order, which may well not be the real one, and another order would have others.", "The spins are turned slightly, with all the electrons free to relax, and the energy is mapped on E = −Σ J e·e over pairs of unit vectors, so a positive J favours parallel spins.", "The model leaves out anisotropy, which can hold a collinear order against a small gain.", "The Curie–Weiss temperature is much rougher than an ordering temperature, and can have the wrong sign where couplings compete.", "A coupling's neighbours are the number of such pairs that an atom of its first site has, on average.", "An element's sites are numbered as they come in the structure.", "The values leave out spin–orbit coupling.", "The remaining notes are on the crystal's structure and ground state.", "The magnetic orders were compared without spin–orbit coupling, which is strong on Os, and can change which is lowest.", "r²SCAN can choose the wrong magnetic order, or give one to a crystal that really has none."], "caution": "Some of these results are doubtful; see the notes after them.", "values": {"curie_temperature_K": null, "mean_field_temperature_K": null, "curie_weiss_temperature_K": -185, "model_keeps_the_order": false, "magnon_bandwidth_meV": null, "mean_spins_with_what_they_induce_μB": {"Os3": 1.52, "Os1": 0.91, "Os2": 1.54, "Os4": 2.14}, "chief_couplings": [{"pair": "Os1–Os4", "distance_Å": 3.58, "neighbours": 1, "spins": "parallel", "J_meV": 5.7}, {"pair": "Os3–Os2", "distance_Å": 3.59, "neighbours": 1, "spins": "parallel", "J_meV": 7.7}, {"pair": "Os3–Os2", "distance_Å": 10.81, "neighbours": 1, "spins": "parallel", "J_meV": 9.9}, {"pair": "Os3–Os4", "distance_Å": 3.61, "neighbours": 1, "spins": "opposed", "J_meV": -44.4}, {"pair": "Os1–Os2", "distance_Å": 3.62, "neighbours": 1, "spins": "opposed", "J_meV": -16.3}, {"pair": "Os3–Os1", "distance_Å": 7.2, "neighbours": 1, "spins": "opposed", "J_meV": -9.4}, {"pair": "Os3–Os1", "distance_Å": 7.2, "neighbours": 1, "spins": "opposed", "J_meV": -0.7}, {"pair": "Os2–Os4", "distance_Å": 7.2, "neighbours": 1, "spins": "opposed", "J_meV": -12.2}, {"pair": "Os2–Os4", "distance_Å": 7.2, "neighbours": 1, "spins": "opposed", "J_meV": -0.3}, {"pair": "Os2–Os4", "distance_Å": 7.28, "neighbours": 2, "spins": "opposed", "J_meV": -2.2}, {"pair": "Os2–Os4", "distance_Å": 7.28, "neighbours": 2, "spins": "opposed", "J_meV": -0.4}]}, "structure": {"cell": {"a": 12.718, "b": 7.338, "c": 12.578, "beta": 110.6}, "sites": [["Tl", "2a", 0, 0, 0], ["Tl", "2a", 0.1364, 0, 0.3979], ["Tl", "2a", 0.499, 0, 0.5064], ["Tl", "2a", 0.6356, 0, 0.9028], ["Os", "2a", 0.1213, 0, 0.7181], ["Os", "2a", 0.38, 0, 0.9613], ["Os", "2a", 0.6255, 0, 0.2149], ["Os", "2a", 0.8804, 0, 0.4615], ["Ta", "4b", 0.3657, 0.2475, 0.7056], ["Ta", "4b", 0.3724, 0.2558, 0.2106], ["O", "2a", 0.0341, 0, 0.5606], ["O", "2a", 0.2283, 0, 0.8645], ["O", "2a", 0.3575, 0, 0.2424], ["O", "2a", 0.4145, 0, 0.685], ["O", "2a", 0.538, 0, 0.0548], ["O", "2a", 0.7334, 0, 0.3638], ["O", "2a", 0.857, 0, 0.7511], ["O", "2a", 0.9166, 0, 0.1765], ["O", "4b", 0.0416, 0.1833, 0.7501], ["O", "4b", 0.0442, 0.3165, 0.2453], ["O", "4b", 0.2161, 0.1801, 0.6773], ["O", "4b", 0.2211, 0.3208, 0.1756], ["O", "4b", 0.3492, 0.3118, 0.5529], ["O", "4b", 0.3526, 0.1826, 0.0513], ["O", "4b", 0.4197, 0.1804, 0.8731], ["O", "4b", 0.424, 0.3144, 0.3724]], "relaxed_in": "r²SCAN", "starting_structure": "a calculated one from the Alexandria database"}, "ground_state": {"method": "r²SCAN", "program": "dft", "energy_above_hull_meV_per_atom": 37, "magnetic_order": "ferrimagnetic"}, "notes_on_the_results": {"notes": ["In this calculation it is an insulator, with a gap of 0.21 eV. That is judged on a k-mesh, between whose points so narrow a gap may close. The moments on O5 (0.18 μB), O10 (0.13 μB), O13 (0.13 μB) and O14 (0.10 μB) count as induced, and not as spins. Induced moments are by Hirshfeld's partitioning.", "All of one atom's couplings add up to: Os3 +63.8, Os1 +31.3, Os2 +43.0, Os4 +63.8 meV. In such a sum each counts as positive where it favours this order. The model fades them out between 7 and 14 Å, and each sum is of the faded ones, though the chief couplings are given whole. In the model, parallel spins lie 47 meV per spin above this order, with the structure held.", "Cooled in UppASD, the model ends in a spiral or canted state, 0.50 meV per spin below this order. That gain is 1.9% of the cooled state's energy. In that state the Os3–Os2 pairs at 6.43 Å that are parallel in this order have a mean cosine of −0.67, and the Os2–Os4 pairs at 7.28 Å that are opposed in this order have a mean cosine of +0.49.", "In a classical Monte Carlo (UppASD) the cooled state orders at 28 K, against 217 K in mean field. Since that state isn't the collinear order that was calculated, neither of its temperatures is given as a value. Couplings from small turns may not hold so far from the calculated order, so they suggest only that turning some spins would lower it. In two directions or three the order has next to no stiffness against a slow twist, since its couplings are weak there, or cancel. The Monte Carlo's figure then rests on what little holds the order together, and on the shape of the sample that was simulated, so it isn't given as a value. Whether and where the real crystal orders would also depend on quantum fluctuations and on the anisotropy, which is left out.", "The response is on a k-mesh of 64 points, with a smearing of 0.05 eV.", "With the same couplings, quantum spins that all had one S would have mean-field and Curie–Weiss temperatures (S + 1)/S times as large as these classical ones. But the model's moments differ in size, and if the real spins do too, no such factor holds.", "The remaining notes are on the crystal's structure and ground state.", "The crystal's relaxation began in space group Imma with 18 atoms in the primitive cell, and didn't keep that symmetry.", "Against the structure on which the magnetic orders were first compared, the lowest one's relaxation strains the crystal by up to 1.3% and shifts atoms by up to 0.87 Å.", "The ground state's band edges weren't searched for again with spin–orbit coupling, so its gap with that may be too wide.", "Without a U, the gap in r²SCAN of a compound with moments on an open d shell can be several times too narrow."]}, "run_times": {"this_property": ["r²SCAN single point (36 atoms, 30 k-points, spin-polarised, light settings): 28 s on 16 vCPUs (Intel Xeon).", "r²SCAN single point with exchange couplings (36 atoms, 64 k-points, spin-polarised): 7.4 min on 16 vCPUs (Intel Xeon).", "UppASD, classical Heisenberg Monte Carlo temperature scan with the model's ground state (4 spins and 164 couplings per cell, supercells of some thousands of spins): 4.4 min on 2 vCPUs (AMD EPYC).", "Together these used 2.2 vCPU-hours."]}}